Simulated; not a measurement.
{"material": "amorphous Sn₀.₉Mg₀.₁O₁.₉ on GaN", "family": "amorphous insulators on GaN and silicon carbide", "design": {"channel": "GaN", "host": "Sn", "guest": "Mg", "share": 0.1, "nitrogen": 0}, "what": "one periodic stack of amorphous Sn₀.₉Mg₀.₁O₁.₉ and GaN(0001), with two interfaces", "formula": "Ga120Mg4Sn36H18N120O85", "method": "Quenched from the melt with the learned potential PET-MAD, and partly relaxed in r²SCAN with the channel's inner planes held. The barriers use this stack's line-up, HSE06 edges for the channel, and dielectric-dependent PBE0 edges for the vibrating glass. The channel is two mirrored halves, whose backs are capped with hydrogen and face each other across a gap.", "check_against_measurements": {"summary": "Barriers for holes were compared with 18 photoemission values from three groups, mostly of simple oxides on GaN. A change of insulator within one group's values was 0.63 eV off, against 1.03 eV for predicting no change, but among the metal oxides alone it was hardly better than predicting no change. Barriers for electrons failed the same check (1.6 eV off, no better than no change), and oxynitrides, the interface's own dipole and the other properties are unchecked.", "properties": {"barrier for holes": {"bar": "missed, with an error in a change of 0.63 eV, where 0.5 was allowed and predicting no change gives 1.03", "least_change_taken_as_resolved": "0.65 eV"}}, "failed": {"barrier for electrons": "an error in a change of 1.63 eV, against a bar of 0.50 and 1.60 for predicting no change"}}, "known_limit": "Against 12 measured cases on GaN and SiC, ten of this method's conduction edges were within about 0.8 eV, as often high as low. MgO's was about 3 eV too low, and that of an oxide of Al and Ti 1.5 eV too high. So a change in the barrier for electrons between insulators was no better than predicting none.", "caveats": ["By our own rule, a cell is partly crystallised if its cations' strongest Bragg peak is over half a perfect crystal's. Glassy ones have 0.15 to 0.4 of it, and some lie between.", "The hybrid's gaps of these glasses can miss those of real films by about 2 eV either way. Silica's is 9.9 eV against a measured 8.9 (Afanas'ev and Stesmans, 2000), and MgO's barriers on GaN are 2.3 eV for holes and 0.1 for electrons, against a measured 1.2 and 2.8 (Supardan and colleagues, 2019)."], "quench_ps": 13.8, "partly_crystallised": false, "strongest_bragg_peak_of_the_cations": 0.293, "barriers_ev": {"electrons": -0.321, "holes": 0.336}, "r2scan_gap_at_one_k_point_ev": 1.474, "largest_force_left_ev_angstrom": 0.106, "structure_from_learned_potential": {"lattice_angstrom": [[9.567, 5.524, 0.0], [-9.567, 5.524, 0.0], [0.0, 0.0, 46.805]], "sites_fractional": [["Ga", 0.9999, 0.498, 0.6001], ["Ga", 0.1621, 0.8331, 0.5989], ["Ga", 0.9938, 0.9964, 0.601], ["Ga", 0.1653, 0.336, 0.5967], ["Ga", 0.3296, 0.6685, 0.6006], ["Ga", 0.3238, 0.1615, 0.5961], ["Ga", 0.4956, 0.5001, 0.5988], ["Ga", 0.6623, 0.8318, 0.6002], ["Ga", 0.4939, 0.9996, 0.6006], ["Ga", 0.664, 0.3322, 0.5927], ["Ga", 0.8263, 0.6686, 0.6009], ["Ga", 0.8368, 0.168, 0.6003], ["N", 0.1626, 0.6665, 0.5859], ["N", 0.3298, 0.9976, 0.5849], ["N", 0.1583, 0.1645, 0.5846], ["N", 0.3339, 0.5053, 0.5851], ["N", 0.4968, 0.8356, 0.5863], ["N", 0.4957, 0.3315, 0.5853], ["N", 0.6615, 0.6649, 0.5855], ["N", 0.8276, 0.9976, 0.5861], ["N", 0.6641, 0.1647, 0.5865], ["N", 0.8315, 0.5014, 0.5871], ["N", 0.9946, 0.8297, 0.5857], ["N", 0.9981, 0.3347, 0.5844], ["Ga", 0.1667, 0.6668, 0.5443], ["Ga", 0.3331, 0.9987, 0.5436], ["Ga", 0.1641, 0.1656, 0.5435], ["Ga", 0.3337, 0.5017, 0.5437], ["Ga", 0.4996, 0.8332, 0.5446], ["Ga", 0.4984, 0.3336, 0.5429], ["Ga", 0.6665, 0.6671, 0.5441], ["Ga", 0.8328, 0.9993, 0.5446], ["Ga", 0.6665, 0.1642, 0.5438], ["Ga", 0.8356, 0.5026, 0.5439], ["Ga", 0.9994, 0.8333, 0.5443], ["Ga", 0.9994, 0.3335, 0.5436], ["N", 0.0, 0.5, 0.5303], ["N", 0.1667, 0.8333, 0.5303], ["N", 0.0, 0.0, 0.5303], ["N", 0.1667, 0.3333, 0.5303], ["N", 0.3333, 0.6667, 0.5303], ["N", 0.3333, 0.1667, 0.5303], ["N", 0.5, 0.5, 0.5303], ["N", 0.6667, 0.8333, 0.5303], ["N", 0.5, 0.0, 0.5303], ["N", 0.6667, 0.3333, 0.5303], ["N", 0.8333, 0.6667, 0.5303], ["N", 0.8333, 0.1667, 0.5303], ["Ga", 0.0, 0.5, 0.4885], ["Ga", 0.1667, 0.8333, 0.4885], ["Ga", 0.0, 0.0, 0.4885], ["Ga", 0.1667, 0.3333, 0.4885], ["Ga", 0.3333, 0.6667, 0.4885], ["Ga", 0.3333, 0.1667, 0.4885], ["Ga", 0.5, 0.5, 0.4885], ["Ga", 0.6667, 0.8333, 0.4885], ["Ga", 0.5, 0.0, 0.4885], ["Ga", 0.6667, 0.3333, 0.4885], ["Ga", 0.8333, 0.6667, 0.4885], ["Ga", 0.8333, 0.1667, 0.4885], ["N", 0.1667, 0.6667, 0.4748], ["N", 0.3333, 1.0, 0.4748], ["N", 0.1667, 0.1667, 0.4748], ["N", 0.3333, 0.5, 0.4748], ["N", 0.5, 0.8333, 0.4748], ["N", 0.5, 0.3333, 0.4748], ["N", 0.6667, 0.6667, 0.4748], ["N", 0.8333, 1.0, 0.4748], ["N", 0.6667, 0.1667, 0.4748], ["N", 0.8333, 0.5, 0.4748], ["N", 0.0, 0.8333, 0.4748], ["N", 1.0, 0.3333, 0.4748], ["Ga", 0.1667, 0.6667, 0.433], ["Ga", 0.3333, 1.0, 0.433], ["Ga", 0.1667, 0.1667, 0.433], ["Ga", 0.3333, 0.5, 0.433], ["Ga", 0.5, 0.8333, 0.433], ["Ga", 0.5, 0.3333, 0.433], ["Ga", 0.6667, 0.6667, 0.433], ["Ga", 0.8333, 1.0, 0.433], ["Ga", 0.6667, 0.1667, 0.433], ["Ga", 0.8333, 0.5, 0.433], ["Ga", 0.0, 0.8333, 0.433], ["Ga", 1.0, 0.3333, 0.433], ["N", 0.0, 0.5, 0.4193], ["N", 0.1667, 0.8333, 0.4193], ["N", 0.0, 0.0, 0.4193], ["N", 0.1667, 0.3333, 0.4193], ["N", 0.3333, 0.6667, 0.4193], ["N", 0.3333, 0.1667, 0.4193], ["N", 0.5, 0.5, 0.4193], ["N", 0.6667, 0.8333, 0.4193], ["N", 0.5, 0.0, 0.4193], ["N", 0.6667, 0.3333, 0.4193], ["N", 0.8333, 0.6667, 0.4193], ["N", 0.8333, 0.1667, 0.4193], ["Ga", 0.0, 0.5, 0.3775], ["Ga", 0.1667, 0.8333, 0.3775], ["Ga", 0.0, 0.0, 0.3775], ["Ga", 0.1667, 0.3333, 0.3775], ["Ga", 0.3333, 0.6667, 0.3775], ["Ga", 0.3333, 0.1667, 0.3775], ["Ga", 0.5, 0.5, 0.3775], ["Ga", 0.6667, 0.8333, 0.3775], ["Ga", 0.5, 0.0, 0.3775], ["Ga", 0.6667, 0.3333, 0.3775], ["Ga", 0.8333, 0.6667, 0.3775], ["Ga", 0.8333, 0.1667, 0.3775], ["N", 0.1667, 0.6667, 0.3638], ["N", 0.3333, 1.0, 0.3638], ["N", 0.1667, 0.1667, 0.3638], ["N", 0.3333, 0.5, 0.3638], ["N", 0.5, 0.8333, 0.3638], ["N", 0.5, 0.3333, 0.3638], ["N", 0.6667, 0.6667, 0.3638], ["N", 0.8333, 1.0, 0.3638], ["N", 0.6667, 0.1667, 0.3638], ["N", 0.8333, 0.5, 0.3638], ["N", 0.0, 0.8333, 0.3638], ["N", 1.0, 0.3333, 0.3638], ["H", 0.3333, 1.0, 0.342], ["H", 0.1667, 0.1667, 0.342], ["H", 0.3333, 0.5, 0.342], ["H", 0.5, 0.8333, 0.342], ["H", 0.6667, 0.6667, 0.342], ["H", 0.6667, 0.1667, 0.342], ["H", 0.8333, 0.5, 0.342], ["H", 0.0, 0.8333, 0.342], ["H", 1.0, 0.3333, 0.342], ["Ga", 0.0019, 0.5005, 0.0003], ["Ga", 0.1716, 0.8318, 0.0009], ["Ga", 0.0019, 0.9979, 0.9994], ["Ga", 0.1709, 0.3327, 0.0019], ["Ga", 0.336, 0.6657, 0.0022], ["Ga", 0.3343, 0.1649, 0.0002], ["Ga", 0.5011, 0.5004, 0.9997], ["Ga", 0.6707, 0.8357, 0.9974], ["Ga", 0.5083, 0.0024, 0.0005], ["Ga", 0.6685, 0.3333, 0.9998], ["Ga", 0.8383, 0.6657, 0.9991], ["Ga", 0.8366, 0.1696, 0.999], ["N", 0.1688, 0.6646, 0.0148], ["N", 0.3388, 0.0003, 0.0134], ["N", 0.1672, 0.1628, 0.0141], ["N", 0.3367, 0.5003, 0.0148], ["N", 0.5053, 0.8334, 0.0138], ["N", 0.5002, 0.333, 0.0136], ["N", 0.6706, 0.6688, 0.012], ["N", 0.8361, 0.0015, 0.0127], ["N", 0.6711, 0.1686, 0.014], ["N", 0.8343, 0.4997, 0.0139], ["N", 0.0044, 0.8332, 0.0136], ["N", 0.0027, 0.3336, 0.0135], ["Ga", 0.1666, 0.6661, 0.0559], ["Ga", 0.3342, 0.0001, 0.0553], ["Ga", 0.1665, 0.1655, 0.0556], ["Ga", 0.3342, 0.5001, 0.056], ["Ga", 0.5016, 0.8336, 0.0554], ["Ga", 0.5002, 0.3334, 0.0552], ["Ga", 0.6674, 0.6675, 0.0545], ["Ga", 0.8335, 0.0002, 0.0547], ["Ga", 0.6675, 0.1672, 0.0554], ["Ga", 0.8333, 0.5001, 0.0553], ["Ga", 0.0004, 0.8333, 0.0552], ["Ga", 0.9998, 0.3332, 0.0553], ["N", 0.0, 0.5, 0.0692], ["N", 0.1667, 0.8333, 0.0692], ["N", 0.0, 0.0, 0.0692], ["N", 0.1667, 0.3333, 0.0692], ["N", 0.3333, 0.6667, 0.0692], ["N", 0.3333, 0.1667, 0.0692], ["N", 0.5, 0.5, 0.0692], ["N", 0.6667, 0.8333, 0.0692], ["N", 0.5, 0.0, 0.0692], ["N", 0.6667, 0.3333, 0.0692], ["N", 0.8333, 0.6667, 0.0692], ["N", 0.8333, 0.1667, 0.0692], ["Ga", 0.0, 0.5, 0.111], ["Ga", 0.1667, 0.8333, 0.111], ["Ga", 0.0, 0.0, 0.111], ["Ga", 0.1667, 0.3333, 0.111], ["Ga", 0.3333, 0.6667, 0.111], ["Ga", 0.3333, 0.1667, 0.111], ["Ga", 0.5, 0.5, 0.111], ["Ga", 0.6667, 0.8333, 0.111], ["Ga", 0.5, 0.0, 0.111], ["Ga", 0.6667, 0.3333, 0.111], ["Ga", 0.8333, 0.6667, 0.111], ["Ga", 0.8333, 0.1667, 0.111], ["N", 0.1667, 0.6667, 0.1247], ["N", 0.3333, 1.0, 0.1247], ["N", 0.1667, 0.1667, 0.1247], ["N", 0.3333, 0.5, 0.1247], ["N", 0.5, 0.8333, 0.1247], ["N", 0.5, 0.3333, 0.1247], ["N", 0.6667, 0.6667, 0.1247], ["N", 0.8333, 1.0, 0.1247], ["N", 0.6667, 0.1667, 0.1247], ["N", 0.8333, 0.5, 0.1247], ["N", 0.0, 0.8333, 0.1247], ["N", 1.0, 0.3333, 0.1247], ["Ga", 0.1667, 0.6667, 0.1665], ["Ga", 0.3333, 1.0, 0.1665], ["Ga", 0.1667, 0.1667, 0.1665], ["Ga", 0.3333, 0.5, 0.1665], ["Ga", 0.5, 0.8333, 0.1665], ["Ga", 0.5, 0.3333, 0.1665], ["Ga", 0.6667, 0.6667, 0.1665], ["Ga", 0.8333, 1.0, 0.1665], ["Ga", 0.6667, 0.1667, 0.1665], ["Ga", 0.8333, 0.5, 0.1665], ["Ga", 0.0, 0.8333, 0.1665], ["Ga", 1.0, 0.3333, 0.1665], ["N", 0.0, 0.5, 0.1801], ["N", 0.1667, 0.8333, 0.1801], ["N", 0.0, 0.0, 0.1801], ["N", 0.1667, 0.3333, 0.1801], ["N", 0.3333, 0.6667, 0.1801], ["N", 0.3333, 0.1667, 0.1801], ["N", 0.5, 0.5, 0.1801], ["N", 0.6667, 0.8333, 0.1801], ["N", 0.5, 0.0, 0.1801], ["N", 0.6667, 0.3333, 0.1801], ["N", 0.8333, 0.6667, 0.1801], ["N", 0.8333, 0.1667, 0.1801], ["Ga", 0.0, 0.5, 0.222], ["Ga", 0.1667, 0.8333, 0.222], ["Ga", 0.0, 0.0, 0.222], ["Ga", 0.1667, 0.3333, 0.222], ["Ga", 0.3333, 0.6667, 0.222], ["Ga", 0.3333, 0.1667, 0.222], ["Ga", 0.5, 0.5, 0.222], ["Ga", 0.6667, 0.8333, 0.222], ["Ga", 0.5, 0.0, 0.222], ["Ga", 0.6667, 0.3333, 0.222], ["Ga", 0.8333, 0.6667, 0.222], ["Ga", 0.8333, 0.1667, 0.222], ["N", 0.1667, 0.6667, 0.2356], ["N", 0.3333, 1.0, 0.2356], ["N", 0.1667, 0.1667, 0.2356], ["N", 0.3333, 0.5, 0.2356], ["N", 0.5, 0.8333, 0.2356], ["N", 0.5, 0.3333, 0.2356], ["N", 0.6667, 0.6667, 0.2356], ["N", 0.8333, 1.0, 0.2356], ["N", 0.6667, 0.1667, 0.2356], ["N", 0.8333, 0.5, 0.2356], ["N", 0.0, 0.8333, 0.2356], ["N", 1.0, 0.3333, 0.2356], ["H", 0.3333, 1.0, 0.2574], ["H", 0.1667, 0.1667, 0.2574], ["H", 0.3333, 0.5, 0.2574], ["H", 0.5, 0.8333, 0.2574], ["H", 0.6667, 0.6667, 0.2574], ["H", 0.6667, 0.1667, 0.2574], ["H", 0.8333, 0.5, 0.2574], ["H", 0.0, 0.8333, 0.2574], ["H", 1.0, 0.3333, 0.2574], ["O", 0.3784, 0.4107, 0.6953], ["O", 0.1954, 0.8143, 0.9622], ["O", 0.4158, 0.2065, 0.6812], ["O", 0.0186, 0.4951, 0.6391], ["Sn", 0.7833, 0.1049, 0.7814], ["O", 0.8052, 0.1946, 0.9029], ["Sn", 0.4942, 0.8446, 0.6642], ["Sn", 0.0138, 0.3199, 0.6618], ["O", 0.3874, 0.4185, 0.8614], ["O", 0.0398, 0.5595, 0.8306], ["O", 0.5161, 0.921, 0.9084], ["O", 0.1149, 0.2156, 0.6774], ["O", 0.3404, 0.2992, 0.7963], ["O", 0.999, 0.8185, 0.9142], ["Sn", 0.6384, 0.2218, 0.8303], ["O", 0.2296, 0.779, 0.9093], ["Sn", 0.9718, 0.8331, 0.6648], ["Sn", 0.3119, 0.3056, 0.6591], ["O", 0.6139, 0.4653, 0.7492], ["O", 0.8566, 0.1883, 0.638], ["O", 0.3361, 0.3248, 0.9183], ["O", 0.626, 0.1647, 0.7878], ["O", 0.6967, 0.912, 0.8035], ["Sn", 0.9629, 0.1193, 0.8829], ["Sn", 0.7008, 0.0289, 0.9309], ["O", 0.649, 0.5078, 0.6928], ["O", 0.4434, 0.636, 0.9095], ["Sn", 0.3135, 0.494, 0.9361], ["Mg", 0.1901, 0.7566, 0.8302], ["Sn", 0.7361, 0.9013, 0.7169], ["O", 0.1433, 0.9874, 0.6878], ["O", 0.9962, 0.5063, 0.9613], ["O", 0.4778, 0.0009, 0.6404], ["Sn", 0.1488, 0.6641, 0.665], ["O", 0.2968, 0.1449, 0.6347], ["O", 0.6555, 0.3253, 0.961], ["Sn", 0.2404, 0.3498, 0.7696], ["O", 0.9046, 0.5047, 0.9119], ["O", 0.4955, 0.6898, 0.6882], ["Sn", 0.8776, 0.9159, 0.8146], ["Sn", 0.3668, 0.2374, 0.88], ["O", 0.4881, 0.4906, 0.9601], ["O", 0.6809, 0.0008, 0.7454], ["O", 0.215, 0.9125, 0.8549], ["O", 0.4641, 0.2356, 0.8429], ["O", 0.8469, 0.2725, 0.7543], ["O", 0.527, 0.9863, 0.9613], ["O", 0.3467, 0.7633, 0.8525], ["Sn", 0.0524, 0.6868, 0.7634], ["O", 0.6556, 0.4029, 0.8057], ["O", 0.6721, 0.7339, 0.7424], ["O", 0.2918, 0.2173, 0.7391], ["O", 0.9708, 0.9711, 0.6388], ["Sn", 0.022, 0.3752, 0.828], ["O", 0.9479, 0.9734, 0.8538], ["Mg", 0.0481, 0.8808, 0.874], ["O", 0.9208, 0.6794, 0.8613], ["Sn", 0.1204, 0.135, 0.7148], ["Sn", 0.4902, 0.4185, 0.8232], ["O", 0.1287, 0.4047, 0.7931], ["O", 0.3211, 0.6952, 0.6396], ["O", 0.6997, 0.8597, 0.9574], ["Sn", 0.7107, 0.3534, 0.7642], ["O", 0.7811, 0.3928, 0.8528], ["O", 0.9569, 0.7665, 0.7407], ["O", 0.5879, 0.2288, 0.7295], ["Sn", 0.9974, 0.4127, 0.7274], ["O", 0.8517, 0.736, 0.8036], ["O", 0.3985, 0.0969, 0.9001], ["O", 0.6511, 0.9812, 0.6895], ["O", 0.7997, 0.6718, 0.6398], ["O", 0.3305, 0.1651, 0.96], ["O", 0.0606, 0.2916, 0.8606], ["O", 0.955, 0.0824, 0.7889], ["O", 0.9323, 0.0178, 0.7261], ["O", 0.8883, 0.2771, 0.6961], ["O", 0.1894, 0.3629, 0.6353], ["O", 0.5469, 0.0257, 0.8465], ["O", 0.322, 0.8445, 0.6838], ["Sn", 0.8554, 0.5739, 0.8237], ["O", 0.6521, 0.5446, 0.8524], ["Sn", 0.5509, 0.6188, 0.8784], ["O", 0.1482, 0.495, 0.9196], ["O", 0.8311, 0.1854, 0.9594], ["Sn", 0.5259, 0.6896, 0.7729], ["Sn", 0.4865, 0.329, 0.7173], ["O", 0.4319, 0.7826, 0.7906], ["Sn", 0.8341, 0.8146, 0.9338], ["O", 0.6282, 0.7948, 0.8573], ["Mg", 0.3212, 0.5387, 0.7107], ["Sn", 0.7696, 0.5179, 0.885], ["Sn", 0.6231, 0.635, 0.6649], ["Sn", 0.0386, 0.6799, 0.9343], ["O", 0.1918, 0.3292, 0.9633], ["O", 0.1544, 0.8069, 0.7937], ["O", 0.1472, 0.0978, 0.8929], ["O", 0.7937, 0.7838, 0.69], ["Sn", 0.1604, 0.1549, 0.9372], ["O", 0.849, 0.4786, 0.7294], ["O", 0.5775, 0.3712, 0.9009], ["O", 0.6166, 0.7915, 0.6386], ["O", 0.4875, 0.4728, 0.6384], ["O", 0.008, 0.9935, 0.9594], ["O", 0.8665, 0.6839, 0.96], ["Sn", 0.3749, 0.9313, 0.8773], ["Mg", 0.7017, 0.1494, 0.7159], ["Sn", 0.3693, 0.8271, 0.9398], ["O", 0.0335, 0.2166, 0.9206], ["O", 0.1417, 0.5987, 0.7409], ["Sn", 0.9531, 0.351, 0.9291], ["O", 0.8156, 0.9561, 0.9082], ["O", 0.3786, 0.5337, 0.7502], ["Sn", 0.5075, 0.3344, 0.941], ["O", 0.1474, 0.5031, 0.6876], ["O", 0.1231, 0.3197, 0.7336], ["O", 0.3523, 0.6639, 0.9625], ["O", 0.8286, 0.2186, 0.8198], ["O", 0.7125, 0.652, 0.9061], ["Sn", 0.7809, 0.62, 0.725], ["O", 0.8901, 0.5196, 0.7836], ["Sn", 0.5207, 0.837, 0.8296], ["O", 0.9953, 0.6828, 0.6823], ["O", 0.1577, 0.84, 0.6391], ["O", 0.5252, 0.6038, 0.8091], ["Sn", 0.3155, 0.0112, 0.6649]]}, "structure_after_r2scan": {"lattice_angstrom": [[9.567, 5.524, 0.0], [-9.567, 5.524, 0.0], [0.0, 0.0, 46.805]], "sites_fractional": [["Ga", 0.9998, 0.4977, 0.6002], ["Ga", 0.1619, 0.8327, 0.5991], ["Ga", 0.9933, 0.9955, 0.6011], ["Ga", 0.165, 0.3357, 0.597], ["Ga", 0.3294, 0.6682, 0.6008], ["Ga", 0.3235, 0.161, 0.5964], ["Ga", 0.4953, 0.4996, 0.5993], ["Ga", 0.6617, 0.8313, 0.6004], ["Ga", 0.4938, 0.9995, 0.6008], ["Ga", 0.6639, 0.332, 0.5933], ["Ga", 0.8259, 0.668, 0.6011], ["Ga", 0.8365, 0.1675, 0.6004], ["N", 0.1629, 0.6664, 0.586], ["N", 0.3297, 0.9975, 0.5851], ["N", 0.1582, 0.1643, 0.5848], ["N", 0.3339, 0.505, 0.5852], ["N", 0.4965, 0.8354, 0.5865], ["N", 0.4955, 0.3313, 0.5855], ["N", 0.6611, 0.6646, 0.5857], ["N", 0.8275, 0.997, 0.5863], ["N", 0.6639, 0.1644, 0.5866], ["N", 0.8316, 0.5013, 0.5872], ["N", 0.9944, 0.8292, 0.5858], ["N", 0.9981, 0.3346, 0.5845], ["Ga", 0.1667, 0.6668, 0.5444], ["Ga", 0.333, 0.9987, 0.5437], ["Ga", 0.164, 0.1657, 0.5436], ["Ga", 0.3337, 0.5017, 0.5439], ["Ga", 0.4996, 0.8333, 0.5447], ["Ga", 0.4984, 0.3336, 0.5431], ["Ga", 0.6663, 0.6671, 0.5443], ["Ga", 0.8327, 0.9992, 0.5447], ["Ga", 0.6665, 0.1642, 0.5439], ["Ga", 0.8354, 0.5026, 0.5441], ["Ga", 0.9993, 0.8332, 0.5444], ["Ga", 0.9996, 0.3335, 0.5437], ["N", 0.0, 0.5, 0.5303], ["N", 0.1667, 0.8333, 0.5303], ["N", 0.0, 0.0, 0.5303], ["N", 0.1667, 0.3333, 0.5303], ["N", 0.3333, 0.6667, 0.5303], ["N", 0.3333, 0.1667, 0.5303], ["N", 0.5, 0.5, 0.5303], ["N", 0.6667, 0.8333, 0.5303], ["N", 0.5, 0.0, 0.5303], ["N", 0.6667, 0.3333, 0.5303], ["N", 0.8333, 0.6667, 0.5303], ["N", 0.8333, 0.1667, 0.5303], ["Ga", 0.0, 0.5, 0.4885], ["Ga", 0.1667, 0.8333, 0.4885], ["Ga", 0.0, 0.0, 0.4885], ["Ga", 0.1667, 0.3333, 0.4885], ["Ga", 0.3333, 0.6667, 0.4885], ["Ga", 0.3333, 0.1667, 0.4885], ["Ga", 0.5, 0.5, 0.4885], ["Ga", 0.6667, 0.8333, 0.4885], ["Ga", 0.5, 0.0, 0.4885], ["Ga", 0.6667, 0.3333, 0.4885], ["Ga", 0.8333, 0.6667, 0.4885], ["Ga", 0.8333, 0.1667, 0.4885], ["N", 0.1667, 0.6667, 0.4748], ["N", 0.3333, 1.0, 0.4748], ["N", 0.1667, 0.1667, 0.4748], ["N", 0.3333, 0.5, 0.4748], ["N", 0.5, 0.8333, 0.4748], ["N", 0.5, 0.3333, 0.4748], ["N", 0.6667, 0.6667, 0.4748], ["N", 0.8333, 1.0, 0.4748], ["N", 0.6667, 0.1667, 0.4748], ["N", 0.8333, 0.5, 0.4748], ["N", 0.0, 0.8333, 0.4748], ["N", 1.0, 0.3333, 0.4748], ["Ga", 0.1667, 0.6667, 0.433], ["Ga", 0.3333, 1.0, 0.433], ["Ga", 0.1667, 0.1667, 0.433], ["Ga", 0.3333, 0.5, 0.433], ["Ga", 0.5, 0.8333, 0.433], ["Ga", 0.5, 0.3333, 0.433], ["Ga", 0.6667, 0.6667, 0.433], ["Ga", 0.8333, 1.0, 0.433], ["Ga", 0.6667, 0.1667, 0.433], ["Ga", 0.8333, 0.5, 0.433], ["Ga", 0.0, 0.8333, 0.433], ["Ga", 1.0, 0.3333, 0.433], ["N", 0.0, 0.5, 0.4193], ["N", 0.1667, 0.8333, 0.4193], ["N", 0.0, 0.0, 0.4193], ["N", 0.1667, 0.3333, 0.4193], ["N", 0.3333, 0.6667, 0.4193], ["N", 0.3333, 0.1667, 0.4193], ["N", 0.5, 0.5, 0.4193], ["N", 0.6667, 0.8333, 0.4193], ["N", 0.5, 0.0, 0.4193], ["N", 0.6667, 0.3333, 0.4193], ["N", 0.8333, 0.6667, 0.4193], ["N", 0.8333, 0.1667, 0.4193], ["Ga", 0.0, 0.5, 0.3775], ["Ga", 0.1667, 0.8333, 0.3775], ["Ga", 0.0, 0.0, 0.3775], ["Ga", 0.1667, 0.3333, 0.3775], ["Ga", 0.3333, 0.6667, 0.3775], ["Ga", 0.3333, 0.1667, 0.3775], ["Ga", 0.5, 0.5, 0.3775], ["Ga", 0.6667, 0.8333, 0.3775], ["Ga", 0.5, 0.0, 0.3775], ["Ga", 0.6667, 0.3333, 0.3775], ["Ga", 0.8333, 0.6667, 0.3775], ["Ga", 0.8333, 0.1667, 0.3775], ["N", 0.1667, 0.6667, 0.3638], ["N", 0.3333, 1.0, 0.3638], ["N", 0.1667, 0.1667, 0.3638], ["N", 0.3333, 0.5, 0.3638], ["N", 0.5, 0.8333, 0.3638], ["N", 0.5, 0.3333, 0.3638], ["N", 0.6667, 0.6667, 0.3638], ["N", 0.8333, 1.0, 0.3638], ["N", 0.6667, 0.1667, 0.3638], ["N", 0.8333, 0.5, 0.3638], ["N", 0.0, 0.8333, 0.3638], ["N", 1.0, 0.3333, 0.3638], ["H", 0.3333, 1.0, 0.342], ["H", 0.1667, 0.1667, 0.342], ["H", 0.3333, 0.5, 0.342], ["H", 0.5, 0.8333, 0.342], ["H", 0.6667, 0.6667, 0.342], ["H", 0.6667, 0.1667, 0.342], ["H", 0.8333, 0.5, 0.342], ["H", 0.0, 0.8333, 0.342], ["H", 1.0, 0.3333, 0.342], ["Ga", 0.0027, 0.5011, 0.0004], ["Ga", 0.1722, 0.8325, 0.0009], ["Ga", 0.0027, 0.9987, 0.9994], ["Ga", 0.1714, 0.3333, 0.0019], ["Ga", 0.3368, 0.6664, 0.0019], ["Ga", 0.3352, 0.1655, 0.0005], ["Ga", 0.502, 0.5012, 1.0], ["Ga", 0.6718, 0.8365, 0.9974], ["Ga", 0.5091, 0.0033, 0.0006], ["Ga", 0.6695, 0.3342, 0.0001], ["Ga", 0.8391, 0.6665, 0.9991], ["Ga", 0.8376, 0.1701, 0.9994], ["N", 0.17, 0.6655, 0.0147], ["N", 0.3396, 0.0008, 0.0134], ["N", 0.1681, 0.1636, 0.0141], ["N", 0.3373, 0.501, 0.0147], ["N", 0.5063, 0.834, 0.0136], ["N", 0.501, 0.3338, 0.0138], ["N", 0.6716, 0.6696, 0.0121], ["N", 0.8369, 0.0017, 0.0128], ["N", 0.6719, 0.1692, 0.0141], ["N", 0.8355, 0.5007, 0.014], ["N", 0.0054, 0.834, 0.0136], ["N", 0.0038, 0.3345, 0.0137], ["Ga", 0.1667, 0.6662, 0.0558], ["Ga", 0.3343, 0.0002, 0.0553], ["Ga", 0.1665, 0.1656, 0.0555], ["Ga", 0.3341, 0.5002, 0.0559], ["Ga", 0.5017, 0.8337, 0.0553], ["Ga", 0.5002, 0.3335, 0.0553], ["Ga", 0.6677, 0.6677, 0.0545], ["Ga", 0.8336, 0.0002, 0.0547], ["Ga", 0.6675, 0.1673, 0.0554], ["Ga", 0.8334, 0.5003, 0.0553], ["Ga", 0.0005, 0.8334, 0.0552], ["Ga", 0.9999, 0.3334, 0.0553], ["N", 0.0, 0.5, 0.0692], ["N", 0.1667, 0.8333, 0.0692], ["N", 0.0, 0.0, 0.0692], ["N", 0.1667, 0.3333, 0.0692], ["N", 0.3333, 0.6667, 0.0692], ["N", 0.3333, 0.1667, 0.0692], ["N", 0.5, 0.5, 0.0692], ["N", 0.6667, 0.8333, 0.0692], ["N", 0.5, 0.0, 0.0692], ["N", 0.6667, 0.3333, 0.0692], ["N", 0.8333, 0.6667, 0.0692], ["N", 0.8333, 0.1667, 0.0692], ["Ga", 0.0, 0.5, 0.111], ["Ga", 0.1667, 0.8333, 0.111], ["Ga", 0.0, 0.0, 0.111], ["Ga", 0.1667, 0.3333, 0.111], ["Ga", 0.3333, 0.6667, 0.111], ["Ga", 0.3333, 0.1667, 0.111], ["Ga", 0.5, 0.5, 0.111], ["Ga", 0.6667, 0.8333, 0.111], ["Ga", 0.5, 0.0, 0.111], ["Ga", 0.6667, 0.3333, 0.111], ["Ga", 0.8333, 0.6667, 0.111], ["Ga", 0.8333, 0.1667, 0.111], ["N", 0.1667, 0.6667, 0.1247], ["N", 0.3333, 1.0, 0.1247], ["N", 0.1667, 0.1667, 0.1247], ["N", 0.3333, 0.5, 0.1247], ["N", 0.5, 0.8333, 0.1247], ["N", 0.5, 0.3333, 0.1247], ["N", 0.6667, 0.6667, 0.1247], ["N", 0.8333, 1.0, 0.1247], ["N", 0.6667, 0.1667, 0.1247], ["N", 0.8333, 0.5, 0.1247], ["N", 0.0, 0.8333, 0.1247], ["N", 1.0, 0.3333, 0.1247], ["Ga", 0.1667, 0.6667, 0.1665], ["Ga", 0.3333, 1.0, 0.1665], ["Ga", 0.1667, 0.1667, 0.1665], ["Ga", 0.3333, 0.5, 0.1665], ["Ga", 0.5, 0.8333, 0.1665], ["Ga", 0.5, 0.3333, 0.1665], ["Ga", 0.6667, 0.6667, 0.1665], ["Ga", 0.8333, 1.0, 0.1665], ["Ga", 0.6667, 0.1667, 0.1665], ["Ga", 0.8333, 0.5, 0.1665], ["Ga", 0.0, 0.8333, 0.1665], ["Ga", 1.0, 0.3333, 0.1665], ["N", 0.0, 0.5, 0.1801], ["N", 0.1667, 0.8333, 0.1801], ["N", 0.0, 0.0, 0.1801], ["N", 0.1667, 0.3333, 0.1801], ["N", 0.3333, 0.6667, 0.1801], ["N", 0.3333, 0.1667, 0.1801], ["N", 0.5, 0.5, 0.1801], ["N", 0.6667, 0.8333, 0.1801], ["N", 0.5, 0.0, 0.1801], ["N", 0.6667, 0.3333, 0.1801], ["N", 0.8333, 0.6667, 0.1801], ["N", 0.8333, 0.1667, 0.1801], ["Ga", 0.0, 0.5, 0.222], ["Ga", 0.1667, 0.8333, 0.222], ["Ga", 0.0, 0.0, 0.222], ["Ga", 0.1667, 0.3333, 0.222], ["Ga", 0.3333, 0.6667, 0.222], ["Ga", 0.3333, 0.1667, 0.222], ["Ga", 0.5, 0.5, 0.222], ["Ga", 0.6667, 0.8333, 0.222], ["Ga", 0.5, 0.0, 0.222], ["Ga", 0.6667, 0.3333, 0.222], ["Ga", 0.8333, 0.6667, 0.222], ["Ga", 0.8333, 0.1667, 0.222], ["N", 0.1667, 0.6667, 0.2356], ["N", 0.3333, 1.0, 0.2356], ["N", 0.1667, 0.1667, 0.2356], ["N", 0.3333, 0.5, 0.2356], ["N", 0.5, 0.8333, 0.2356], ["N", 0.5, 0.3333, 0.2356], ["N", 0.6667, 0.6667, 0.2356], ["N", 0.8333, 1.0, 0.2356], ["N", 0.6667, 0.1667, 0.2356], ["N", 0.8333, 0.5, 0.2356], ["N", 0.0, 0.8333, 0.2356], ["N", 1.0, 0.3333, 0.2356], ["H", 0.3333, 1.0, 0.2574], ["H", 0.1667, 0.1667, 0.2574], ["H", 0.3333, 0.5, 0.2574], ["H", 0.5, 0.8333, 0.2574], ["H", 0.6667, 0.6667, 0.2574], ["H", 0.6667, 0.1667, 0.2574], ["H", 0.8333, 0.5, 0.2574], ["H", 0.0, 0.8333, 0.2574], ["H", 1.0, 0.3333, 0.2574], ["O", 0.3689, 0.4016, 0.6964], ["O", 0.1963, 0.8151, 0.9622], ["O", 0.4161, 0.204, 0.6817], ["O", 0.0192, 0.4955, 0.6392], ["Sn", 0.7902, 0.1106, 0.7816], ["O", 0.7978, 0.1981, 0.9047], ["Sn", 0.4927, 0.8433, 0.6645], ["Sn", 0.0123, 0.3201, 0.6619], ["O", 0.3871, 0.4108, 0.8619], ["O", 0.0435, 0.5683, 0.8309], ["O", 0.518, 0.9174, 0.9088], ["O", 0.1107, 0.2135, 0.6773], ["O", 0.3312, 0.2914, 0.7975], ["O", 0.0007, 0.8185, 0.9142], ["Sn", 0.6431, 0.2213, 0.8305], ["O", 0.2306, 0.7761, 0.9093], ["Sn", 0.9704, 0.8321, 0.6653], ["Sn", 0.3098, 0.3044, 0.6593], ["O", 0.6081, 0.4625, 0.7498], ["O", 0.8562, 0.1878, 0.6381], ["O", 0.3374, 0.3232, 0.9184], ["O", 0.6287, 0.163, 0.7884], ["O", 0.7171, 0.9289, 0.8058], ["Sn", 0.9728, 0.1176, 0.8824], ["Sn", 0.7031, 0.0291, 0.9308], ["O", 0.6416, 0.506, 0.6931], ["O", 0.4428, 0.6318, 0.9089], ["Sn", 0.3136, 0.4936, 0.9358], ["Mg", 0.2022, 0.7623, 0.8277], ["Sn", 0.7345, 0.9003, 0.7177], ["O", 0.1417, 0.9866, 0.6879], ["O", 0.9981, 0.5068, 0.9615], ["O", 0.4769, 0.0003, 0.6407], ["Sn", 0.1488, 0.664, 0.6652], ["O", 0.2963, 0.1448, 0.635], ["O", 0.6572, 0.3287, 0.9614], ["Sn", 0.2254, 0.3366, 0.771], ["O", 0.9048, 0.5039, 0.9122], ["O", 0.4914, 0.6857, 0.6881], ["Sn", 0.8983, 0.929, 0.8127], ["Sn", 0.3716, 0.2324, 0.8805], ["O", 0.4885, 0.4913, 0.9604], ["O", 0.6863, 0.0046, 0.7459], ["O", 0.2193, 0.9097, 0.8544], ["O", 0.4666, 0.2298, 0.8432], ["O", 0.8481, 0.2763, 0.7548], ["O", 0.5276, 0.9883, 0.9614], ["O", 0.3546, 0.7641, 0.8511], ["Sn", 0.0485, 0.69, 0.7637], ["O", 0.6545, 0.3998, 0.8059], ["O", 0.6652, 0.7296, 0.7423], ["O", 0.2857, 0.2107, 0.7398], ["O", 0.9701, 0.9688, 0.6388], ["Sn", 0.0243, 0.3834, 0.8293], ["O", 0.9602, 0.9777, 0.8526], ["Mg", 0.0524, 0.8768, 0.8736], ["O", 0.9177, 0.6778, 0.8622], ["Sn", 0.1177, 0.1365, 0.7149], ["Sn", 0.4865, 0.4095, 0.8235], ["O", 0.1371, 0.4147, 0.7953], ["O", 0.3209, 0.6946, 0.6398], ["O", 0.7017, 0.8601, 0.9573], ["Sn", 0.7083, 0.3523, 0.7648], ["O", 0.7851, 0.3921, 0.8531], ["O", 0.9485, 0.7635, 0.7407], ["O", 0.5832, 0.2258, 0.7307], ["Sn", 0.9944, 0.4143, 0.7272], ["O", 0.865, 0.7445, 0.8039], ["O", 0.3995, 0.0893, 0.9003], ["O", 0.6482, 0.9783, 0.6901], ["O", 0.799, 0.6705, 0.6401], ["O", 0.3323, 0.1661, 0.9603], ["O", 0.0575, 0.2939, 0.8616], ["O", 0.9726, 0.0977, 0.7875], ["O", 0.9311, 0.0142, 0.7265], ["O", 0.8858, 0.2785, 0.696], ["O", 0.1887, 0.3632, 0.6356], ["O", 0.5561, 0.027, 0.8473], ["O", 0.3214, 0.8444, 0.6842], ["Sn", 0.8559, 0.5764, 0.8244], ["O", 0.6512, 0.5379, 0.8525], ["Sn", 0.551, 0.614, 0.8781], ["O", 0.1473, 0.4922, 0.9197], ["O", 0.8349, 0.1837, 0.96], ["Sn", 0.5175, 0.674, 0.773], ["Sn", 0.4799, 0.3235, 0.7184], ["O", 0.4462, 0.7859, 0.791], ["Sn", 0.8342, 0.8132, 0.9333], ["O", 0.6318, 0.7916, 0.8581], ["Mg", 0.3192, 0.5361, 0.7112], ["Sn", 0.7691, 0.5143, 0.8853], ["Sn", 0.6232, 0.636, 0.6649], ["Sn", 0.04, 0.6794, 0.9343], ["O", 0.192, 0.3291, 0.9632], ["O", 0.1632, 0.817, 0.7918], ["O", 0.151, 0.0958, 0.8931], ["O", 0.7919, 0.7839, 0.6901], ["Sn", 0.1615, 0.1553, 0.9374], ["O", 0.8419, 0.4751, 0.7293], ["O", 0.578, 0.3645, 0.9013], ["O", 0.6167, 0.7924, 0.6389], ["O", 0.4857, 0.4725, 0.6389], ["O", 0.0098, 0.9941, 0.9595], ["O", 0.8674, 0.6848, 0.9601], ["Sn", 0.3777, 0.9259, 0.877], ["Mg", 0.6985, 0.1487, 0.7163], ["Sn", 0.3704, 0.8291, 0.9399], ["O", 0.0332, 0.2144, 0.9202], ["O", 0.1356, 0.6, 0.7411], ["Sn", 0.9523, 0.3495, 0.9293], ["O", 0.82, 0.958, 0.9077], ["O", 0.3675, 0.5213, 0.7511], ["Sn", 0.5085, 0.3363, 0.9415], ["O", 0.1462, 0.503, 0.688], ["O", 0.1149, 0.3149, 0.7344], ["O", 0.353, 0.6645, 0.9622], ["O", 0.8358, 0.225, 0.8197], ["O", 0.7093, 0.6459, 0.9069], ["Sn", 0.774, 0.6152, 0.7252], ["O", 0.8881, 0.5225, 0.7839], ["Sn", 0.5346, 0.842, 0.8299], ["O", 0.9945, 0.6812, 0.6825], ["O", 0.158, 0.8396, 0.6392], ["O", 0.5284, 0.5967, 0.8091], ["Sn", 0.3138, 0.0103, 0.6651]]}, "definitions": "The barrier for holes is the channel's valence edge less the insulator's, and that for electrons is the insulator's conduction edge less the channel's. By our own rule, the glass's valence edge passes over one filled level for every 20 anions, which in oxides usually puts it 0.2 to 0.7 eV under the highest, and with nitrogen can put it further. Its conduction edge passes over up to as many empty levels that are spread over fewer than ten atoms.", "run_times": ["r²SCAN and HSE06 on the channel's crystal (4 atoms): 11 s on 16 vCPUs (Intel Xeon).", "melt, quench and vibrations of the glass with PET-MAD, 6 runs (113 atoms): 1,860 to 3,031 s each on 4 vCPUs (AMD EPYC).", "r²SCAN relaxation of the glass in the DFT code, 5 runs (113 atoms): 324 to 1,145 s each on 16 vCPUs (Intel Xeon).", "levels of the glass in the DFT code, once with HSE06 and twice with dielectric-dependent PBE0, 5 runs (113 atoms): 511 to 1,048 s each on 16 vCPUs (Intel Xeon).", "r²SCAN relaxation of the glass in the DFT code, with no result: 767 s on 16 vCPUs (Intel Xeon).", "melt and quench of the insulator on the channel with PET-MAD, 10 runs (293 atoms): 598 to 2,781 s each on 16 vCPUs (AMD EPYC, Intel Xeon).", "r²SCAN relaxation of the stack in the DFT code, 10 runs (383 atoms): 411 to 1,651 s each on 16 vCPUs (Intel Xeon)."]}